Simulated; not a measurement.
{"material": "amorphous Si₇₆Ca₂₄ oxynitride with 18% N", "nominal_atomic_percent": {"Ca": 9.18, "N": 11.12, "O": 50.64, "Si": 29.07}, "how_its_cells_were_made": "The learned potential PET-MAD-S 1.6 cooled 6 melts of about 100 atoms (starting temperature 3700 to 4200 K) at 82 to 93 K/ps, with its pressure corrected to DFT's, to 45% of their starting temperature, and then to 300 K in a few ps. VASP, in r²SCAN+rVV10 without spin, then relaxed each glass's atoms and volume at 0 K. Springs kept the hot anions from pairing. So fast a quench leaves more disorder than a real glass has, and the composition may really crystallise or unmix.", "cell": "Number 3 of 6. One cell's values scatter about the glass's.", "atoms_in_the_cell": {"Ca": 10, "N": 12, "O": 52, "Si": 30}, "structure": {"method": "A learned potential's quench, last relaxed in r²SCAN+rVV10 by our DFT code.", "cubic_cell_side_angstrom": 10.995, "positions_angstrom": {"Ca": [[10.29, 6.74, 10.56], [6.27, 3.3, 10.16], [8.18, 0.59, 2.09], [2.37, 8.81, 0.61], [3.15, 5.52, 4.65], [3.46, 9.75, 7.25], [9.93, 6.38, 6.96], [3.65, 2.2, 5.32], [0.63, 0.59, 1.1], [0.09, 6.34, 3.12]], "N": [[3.53, 0.47, 3.53], [9.67, 2.05, 0.62], [3.87, 6.94, 0.11], [4.89, 9.72, 5.48], [6.28, 7.31, 1.58], [5.88, 7.48, 9.72], [3.38, 2.95, 9.2], [6.46, 7.58, 4.45], [1.36, 10.08, 5.1], [2.77, 1.89, 0.96], [5.33, 1.05, 9.7], [4.27, 4.02, 6.63]], "O": [[0.88, 9.93, 10.38], [10.71, 7.65, 5.21], [0.5, 1.68, 6.21], [7.69, 2.69, 3.2], [8.31, 6.87, 8.43], [4.62, 3.77, 0.55], [9.22, 4.46, 1.9], [9.88, 7.48, 1.84], [4.82, 9.5, 0.15], [0.11, 4.52, 6.43], [7.5, 9.38, 8.8], [2.33, 5.35, 7.8], [2.03, 7.82, 6.56], [9.28, 0.05, 9.71], [0.55, 3.52, 1.98], [2.82, 0.22, 9.37], [7.72, 0.85, 7.29], [6.28, 2.75, 5.45], [1.7, 9.95, 2.31], [1.11, 10.52, 7.69], [6.8, 3.37, 7.83], [8.78, 8.74, 0.01], [4.57, 2.85, 2.93], [7.61, 9.56, 5.85], [0.36, 1.4, 9.51], [9.91, 10.3, 1.77], [5.28, 0.84, 1.4], [6.62, 5.34, 6.06], [6.08, 0.69, 3.91], [8.76, 2.51, 9.12], [4.63, 5.24, 8.97], [10.46, 4.57, 10.66], [6.55, 4.37, 1.69], [3.54, 5.29, 2.23], [9.92, 10.56, 6.39], [5.32, 5.09, 3.79], [6.08, 7.92, 7.17], [7.89, 9.19, 2.65], [7.92, 5.32, 3.85], [10.47, 3.12, 4.3], [3.26, 7.6, 8.63], [5.32, 9.46, 2.87], [7.15, 10.72, 0.15], [9.09, 2.92, 6.51], [0.48, 7.07, 8.59], [0.99, 1.23, 3.37], [2.34, 4.61, 10.94], [8.36, 0.91, 4.81], [2.0, 7.38, 4.04], [3.89, 1.05, 7.22], [2.09, 3.55, 4.21], [1.44, 6.73, 1.19]], "Si": [[6.55, 5.9, 4.52], [0.85, 2.88, 3.45], [3.55, 4.31, 8.12], [4.93, 4.32, 2.2], [1.9, 10.83, 3.6], [10.62, 3.12, 5.93], [7.07, 1.83, 4.43], [6.49, 8.32, 2.85], [5.39, 7.87, 0.34], [9.77, 1.57, 10.02], [8.11, 2.38, 7.65], [9.19, 8.88, 1.65], [7.85, 4.24, 2.65], [1.2, 8.23, 5.15], [3.16, 3.2, 10.95], [8.38, 10.91, 6.12], [5.93, 3.95, 6.53], [10.25, 3.63, 0.91], [4.39, 6.75, 9.49], [5.51, 0.02, 10.99], [6.2, 8.71, 5.75], [4.91, 10.51, 4.02], [1.91, 6.91, 7.94], [1.21, 0.0, 9.25], [8.19, 9.96, 10.12], [0.46, 0.04, 6.28], [3.93, 1.34, 8.8], [7.04, 7.82, 8.52], [2.75, 5.88, 0.89], [3.95, 1.53, 2.1]]}}, "density": {"method": "The volume that VASP's r²SCAN+rVV10 gave after the learned potential's quench.", "known_error": "It was 4% from the measured density (root mean square) in 45 oxide glasses and dense films.", "g_per_cm3": 2.8}, "thermal_conductivity": {"method": "Calculated by the harmonic theory of Allen and Feldman, in r²SCAN+rVV10 without spin, by our plane-wave PAW DFT code. That relaxed the cell's atoms again at its volume, to 0.003 eV/Å, and found its force constants by perturbation theory, at 500 eV and Γ. They were interpolated to 4×4×4 wavevectors, with the long-ranged forces of the Born charges. A mode's diffusivity sums its couplings to the others by the heat flux, and we gave that sum's delta function a Gaussian's standard deviation of 1.4 meV, which is four spacings of the lower half of the modes. The modes have Bose–Einstein statistics, and the structure is frozen at every temperature. Anharmonicity, the long free paths of sound waves, any electrons' heat and a film's interfaces are left out.", "known_error": "It usually reads low, and it failed its check on films. For about 55 bulk oxide glasses at room temperature, it gave a median 0.8 of the measured value, and 0.65 to 1.1 for eight in ten. About a quarter of those were measured as diffusivities, which we multiplied by our own heat capacities. For 19 oxide and nitride films the median was 0.8 too, but that range was 0.5 to 1.6, and it predicted the changes between one laboratory's films no better than assuming none. In–Zn and In–Ga–Zn oxides read 0.45 to 0.75, and no oxide of Hf or Zr could be checked. Other temperatures are nearly unchecked, and the cold values can be much lower still, as Si₃N₄'s was at 100 K.", "at_300_k_w_per_m_k": 0.914, "along_x_y_and_z_at_300_k_w_per_m_k": [0.834, 0.935, 0.975], "by_temperature_w_per_m_k": {"100 K": 0.443, "150 K": 0.626, "200 K": 0.754, "250 K": 0.846, "300 K": 0.914, "400 K": 1.01, "500 K": 1.07, "600 K": 1.1}}, "dielectric_response": {"method": "Perturbation theory in r²SCAN+rVV10 by our DFT code, on a shifted 2×2×2 mesh, with the ions' part from the harmonic modes at Γ. One soft mode can dominate that part in a cell.", "known_error": "These weren't themselves checked against measurements. In 356 oxide cells both constants were a median 2% above those of a method in VASP, whose static constant erred by about 25% against measured oxides. That one was 1.6 to 1.8 times too high for five of nine films with much La or Zr, and only 0.4 to 0.6 of the four highest measured constants, those of Nb₂O₅, SrTa₂O₆, LaLuO₃ and a bismuth borate.", "electronic_dielectric_constant": 2.82, "static_dielectric_constant": 9.65, "mean_born_charges_e": {"Ca": 2.39, "N": -2.12, "O": -1.81, "Si": 3.18}}, "run_times": ["r²SCAN+rVV10 relaxation, perturbation theory with a field and Allen–Feldman sums in our DFT code (104 atoms): 491 s on 16 vCPUs (AMD EPYC)."]}